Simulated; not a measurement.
{"title": "Diffusion of Y through Re, by vacancies", "series": ["Guests in Re, on the host's site", "Y in elemental metals, on the host's site"], "method": "Plane-wave PAW DFT in our DFT code, in a neutral periodic cell of the ideal crystal, of fixed size, at 0 K, with no zero-point energy or spin–orbit coupling. The learned potential PET-OMat-S 1.0 proposed starting structures, and gives none of the values. r²SCAN relaxed them with quicker settings: a 2×2×2 k-mesh, a smearing of 0.2 eV, coarser grids, larger cores for a host's late metals, and plane waves that fade out around 390 eV. r²SCAN's energies are single points at those structures, on a 6×6×5 mesh (interpolated from a coarser one) with that cutoff at 450 eV and a search for lower electronic and magnetic states, and are extrapolated from a smearing of 0.1 eV to none. PBEsol, RPBE and optB86b-vdW gave single points on the coarse mesh, with spin only where r²SCAN has moments and with those structures stretched to each one's own lattice, and take r²SCAN's correction for the mesh.", "search": "The potential found 7 forms and tried 42 paths between them. r²SCAN then made 8 relaxations, screened the saddles that could matter by single points, and made 6 climbing-image elastic bands, from bent starts. No saddle's vibrations were calculated. The search allows one vacancy, within 5.0 Å of the guest, and at most one host atom on a wrong site, so it leaves out clusters of vacancies. This is diffusion through the perfect lattice, while in a real film grain boundaries are often much faster.", "definitions": "The migration barrier is the highest saddle of the lowest path found on which the guest can travel without end, over the defect's lowest form. The pair has to travel as a whole, so the vacancy must also get round the guest, or leave it and come back. A binding energy is positive where the two attract. The activation energies are the highest saddle over the lone guest on its site, with and without the cost of making the vacancy, and hold at low temperature while few guests are paired. But where a vacancy costs less than the binding energy, most guests on these sites are paired in equilibrium, so the one with equilibrium vacancies counts from the pair, and equals the migration barrier. Clusters aren't allowed for. A guest that prefers another sort of site has to pay that difference too. A removed host atom joins the host. A relaxation volume is by how much the defect would swell the crystal at a fixed shape (which the bulk modulus also assumes), and directions are on the conventional cell's three axes.", "known_errors": "Against measurements, the main method's activation energies were 7% off on average (0.23 eV, and at worst 32% too low, for Pt in Pt) for self-diffusion in 9 metals, and 6% off on average (0.22 eV, and at worst 17% too high, for Al in Zr) for 14 solutes in Ni, W, Ti and Zr. Differences between guests in one host were off by 0.28 eV, which is 74% of their mean size, and 10 of the 11 over 0.3 eV had the right sign. That misses our mark for the differences. The barrier wasn't checked apart from the other terms. In tests, a final mesh 1.6 times as dense moved 9 barriers by 0.01 eV on average (0.4% of their size, and 0.03 eV at most), and 21 vacancies' formation energies by 0.03 eV on average (1.4% of their size, and 0.13 eV at most). Cells of twice the size moved 14 barriers by 0.09 eV on average (3.0% of their size, and 0.39 eV at most), and 12 vacancies' formation energies by 0.07 eV on average (2.3% of their size, and 0.29 eV at most). VASP in our DFT code's place moved 7 barriers by 0.01 eV on average (0.3% of their size, and 0.02 eV at most), and 4 vacancies' formation energies by 0.01 eV on average (0.3% of their size, and 0.02 eV at most). The search can miss a lower path or form. Of 53 routes that a test searched again, twice as hard and with other potentials, 4 ended with a saddle or a resting form over 0.1 eV lower, and 2 with one that much higher, by up to 23% of the barrier. Binding energies are less sure in proportion. The denser mesh moved 7 of them by 0.03 eV on average (9% of their size, and 0.06 eV at most), and the larger cells moved 10 by 0.04 eV (10%, and 0.14 eV at most).", "doubts": ["Some of these results are doubtful; see the notes after them."], "host": {"name": "Re", "structure": "hexagonal close-packed", "space_group": "P6_3/mmc (194)", "r²SCAN lattice constants, Å": [2.759, 2.759, 4.46], "r²SCAN bulk modulus, GPa": 387, "supercell": "96 sites, at least 11.04 Å from their images"}, "values": {"migration barrier, eV": {"r²SCAN": 2.04, "PBEsol": 2.14, "RPBE": 1.94, "optB86b-vdW": 2.03}, "vacancy's formation energy, eV": {"r²SCAN": 3.25, "PBEsol": 3.49, "RPBE": 3.13, "optB86b-vdW": 3.33}, "activation energy with equilibrium vacancies, eV": {"r²SCAN": 3.97, "PBEsol": 4.32, "RPBE": 3.83, "optB86b-vdW": 4.14}, "binding energy of the lowest pair, eV": {"r²SCAN": 1.31, "PBEsol": 1.32, "RPBE": 1.24, "optB86b-vdW": 1.23}, "activation energy at a fixed concentration of vacancies, eV": {"r²SCAN": 0.72, "PBEsol": 0.82, "RPBE": 0.7, "optB86b-vdW": 0.8}, "r²SCAN binding energy of a pair 4.77 Å apart, partly with the quicker settings, eV": 0.27, "the path's highest hop that moves the guest": {"in which": "an atom of Re moves 2.57 Å and the guest moves 1.32 Å", "its top over the lowest pair, eV": {"r²SCAN": 2.04, "PBEsol": 2.14, "RPBE": 1.94, "optB86b-vdW": 2.03}}, "directions": "That barrier is for travel along [0 0 1] or any equivalent. A vacancy that goes further than 5.0 Å from the guest wasn't tried, and might open more directions at that barrier.", "migration barrier in all three dimensions (an upper bound), eV": {"r²SCAN": 2.08, "PBEsol": 2.17, "RPBE": 1.99, "optB86b-vdW": 2.06}, "agreement": "r²SCAN, PBEsol, RPBE and optB86b-vdW put the migration barrier from 1.94 to 2.14 eV, a spread of 10% of r²SCAN's value."}, "rates": {"about": "Each is log₁₀ of a rate in s⁻¹, as ν exp(−E/kT) with that functional's energy. ν is 2.7 THz, the frequency in a sine-shaped well of the limiting hop's r²SCAN height, length and mass. That leaves out the entropy and the number of equivalent hops, which can add two or more decades, and an error of 0.1 eV is 0.75 decades at 400 °C.", "one pair's passages over the highest saddle": {"100 °C": {"r²SCAN": -15.1, "PBEsol": -16.5, "RPBE": -13.8, "optB86b-vdW": -15.0}, "400 °C": {"r²SCAN": -2.8, "PBEsol": -3.6, "RPBE": -2.1, "optB86b-vdW": -2.8}, "800 °C": {"r²SCAN": 2.9, "PBEsol": 2.4, "RPBE": 3.3, "optB86b-vdW": 2.9}}, "one guest atom's, with equilibrium vacancies": {"100 °C": {"r²SCAN": -41.3, "PBEsol": -45.9, "RPBE": -39.3, "optB86b-vdW": -43.5}, "400 °C": {"r²SCAN": -17.3, "PBEsol": -19.9, "RPBE": -16.2, "optB86b-vdW": -18.6}, "800 °C": {"r²SCAN": -6.2, "PBEsol": -7.8, "RPBE": -5.5, "optB86b-vdW": -7.0}}}, "the lowest form, in r²SCAN": {"form": "The guest lies off the sites, 1.37 Å from the nearest. Empty sites: Re (1.4 Å from the guest), Re (1.4 Å from the guest).", "guest's nearest atoms' distances, Å": {"Re": [2.64, 2.64, 2.64, 2.64, 3.09, 3.09, 3.09, 3.09, 3.43, 3.43]}, "guest's Bader charge, e": 1.35, "guest's Bader volume, Å³": 13.5, "guest's moment, μB": 0.0, "relaxation volume, Å³": 3.5, "atoms around the guest (x y z from it, Å)": "Re -0.78 2.18 1.27; Re 0.78 -2.18 -1.26; Re 2.28 0.41 -1.27; Re -2.28 -0.42 1.27; Re 0.70 2.80 -1.11; Re -2.08 -2.00 -1.11; Re 2.08 2.00 1.11; Re -0.69 -2.80 1.11; Re 0.69 -0.40 -3.34; Re -0.69 0.40 3.34"}, "the highest saddle, in r²SCAN": {"on a hop in which": "an atom of Re moves 2.57 Å and the guest moves 1.32 Å", "guest's nearest atoms' distances, Å": {"Re": [2.73, 2.73, 2.79, 2.81, 2.88, 2.89, 3.0, 3.04, 3.07, 3.15, 3.15, 3.21, 3.47, 3.48]}, "guest's Bader charge, e": 1.44, "guest's Bader volume, Å³": 12.6, "guest's moment, μB": 0.0, "relaxation volume, Å³": 6.2, "atoms around the guest (x y z from it, Å)": "Re -0.33 1.82 2.01; Re 1.23 -2.41 -0.39; Re 2.74 0.16 -0.52; Re -1.87 -0.70 1.99; Re 1.13 2.61 -0.40; Re -1.70 -2.30 -0.37; Re 1.13 -0.67 -2.69; Re -1.64 2.52 -0.43; Re -3.04 0.11 -0.43; Re -1.63 -0.65 -2.62; Re -0.27 1.70 -2.64; Re 2.50 -0.82 1.83; Re 2.42 1.72 1.79; Re -0.20 -2.98 1.78"}, "path": {"about": "Energies here are r²SCAN's with the quicker settings, over form A, which is the lowest with the final ones. These hops can be repeated without end, and each round advances the guest by 2.23 Å along [0 0 1] on average.", "forms": {"A": {"energy, eV": 0.0, "form": "The guest lies off the sites, 1.37 Å from the nearest. Empty sites: Re (1.4 Å from the guest), Re (1.4 Å from the guest)."}, "B": {"energy, eV": 1.04, "form": "The guest is on a site of Re, 0.08 Å from its centre. Empty site: Re (4.7 Å from the guest)."}, "C": {"energy, eV": 0.05, "form": "The guest lies off the sites, 0.76 Å from the nearest. Empty sites: Re (0.8 Å from the guest), Re (2.0 Å from the guest)."}}, "hops": [{"from": "A", "to": "B", "in which": "an atom of Re moves 2.57 Å and the guest moves 1.32 Å", "top, eV": 2.08}, {"from": "B", "to": "C", "in which": "an atom of Re moves 2.53 Å", "top, eV": 1.97}, {"from": "C", "to": "B", "in which": "an atom of Re moves 2.53 Å", "top, eV": 1.97}, {"from": "B", "to": "A", "in which": "an atom of Re moves 2.57 Å and the guest moves 1.32 Å", "top, eV": 2.08}]}, "notes_on_the_results": {"doubts": ["In r²SCAN the guest and a vacancy on the Re sites still attract by 0.27 eV when 4.77 Å apart. If that comes from the cell's size, that site's solution, binding and activation energies are off by up to as much."]}, "run_times": ["r²SCAN relaxation of the perfect supercell, in our DFT code (96 atoms): 49 s on 16 vCPUs (AMD EPYC).", "r²SCAN single points at the full cutoff, on the fine mesh with a search for lower electronic states, and on the coarse mesh, in our DFT code, 2 runs (95 to 96 atoms): 520 to 532 s each on 16 vCPUs (AMD EPYC).", "single points in PBEsol, RPBE, optB86b-vdW, in our DFT code, 2 runs (95 to 96 atoms): 114 to 126 s each on 8 vCPUs (AMD EPYC).", "relaxations of a reference crystal or molecule in each functional, in our DFT code, 4 runs (2 atoms): 7 to 14 s each on 8 vCPUs (AMD EPYC).", "a search for forms and paths with the learned potential PET-OMat-S 1.0, which only proposes structures (95 atoms): 369 s on 8 vCPUs (AMD EPYC).", "a stretch of the search for the lowest path, which is many r²SCAN relaxations and elastic bands, in our DFT code (95 atoms): 132 s on one H100.", "r²SCAN single points at the full cutoff, on the fine mesh with a search for lower electronic states, and on the coarse mesh, in our DFT code, 6 runs (95 to 96 atoms): 34 to 50 s each on one H100.", "single points in PBEsol, RPBE, optB86b-vdW, in our DFT code, 2 runs (95 to 96 atoms): 10 to 47 s each on one H100.", "a search for single sites' forms with the learned potential PET-OMat-S 1.0, which only proposes structures, 2 runs (95 to 96 atoms): 58 to 129 s each on 4 vCPUs (AMD EPYC).", "r²SCAN relaxations of one site, in our DFT code, 2 runs (95 to 96 atoms): 41 to 82 s each on 8 vCPUs (AMD EPYC, AMD EPYC 9755)."]}